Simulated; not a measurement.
{"formula": "C8H6Br2Cl2CuN4", "space_group": "P2_1/c", "property": "surface energy and band edges", "of": {"face": "(0 0 1)", "termination": "H (out of NH), with C at 1.01 Å, N (out of NH) at 1.32 Å, H at 1.66 Å, C at 1.93 Å, C at 2.55 Å, Cl at 2.97 Å, NBr at 3.19 Å, C at 3.52 Å, CuH2 at 4.59 Å, C at 5.66 Å, NBr at 5.99 Å, Cl at 6.21 Å, C at 6.62 Å, C at 7.25 Å, H at 7.52 Å, NH at 7.89 Å, C at 8.16 Å, C at 8.93 Å, NH at 9.21 Å and H at 9.58 Å beneath it as cut"}, "method": {"name": "r²SCAN+rVV10 on a slab, with HSE06 for the band edges that are marked so", "program": "dft", "known_error": "Magnets with a gap are untested, and on ten faces of other crystals ionisation energies were on average 0.8 eV too low in r²SCAN and 0.4 eV off in HSE06, and up to 1.7 and 1.1 too low."}, "notes": ["The slab was started in the crystal's magnetic order, and no other was tried at the face.", "Layers, chains or molecules can stay where the learned potential left them, with forces under the limit, so the outer atoms' moves are unsure.", "The moments are sizes, for each element's outermost atoms, however deep those lie. Each is within a sphere whose radius is about 0.4 of its atom's shortest bond, so a change in that bond at the face changes the value by that alone.", "The cut isn't flat, but goes round some atoms.", "The cut breaks no bond between nearest neighbours.", "The slab's atoms weren't shaken in DFT, so any distortion that orders the orbitals at the face may have been missed. In our tests with a U on six faces whose ions have a choice of orbitals, shaking lowered two surface energies, by 12 and 23%.", "The slab is bare and stoichiometric. A learned potential (PET-OMat) chose its cut and starting positions, from which r²SCAN+rVV10 relaxed it, with its middle held. A reconstruction may have been missed.", "The remaining notes are on the crystal's structure and ground state.", "r²SCAN binds monovalent Cu in halides too weakly against divalent Cu and the metal, by 0.3 to 0.5 eV for each Cu atom in our tests against measurement. So it makes the real CuCl, CuBr and CuI unstable, and halides with less Cu too stable.", "Without a U, the gap in r²SCAN+rVV10 of a compound with moments on an open d shell can be several times too narrow.", "r²SCAN+rVV10 can choose the wrong magnetic order, or give one to a crystal that really has none."], "values": {"surface_energy_J_per_m2": 0.16, "ionisation_energy_eV": 5.43, "electron_affinity_eV": 4.3, "ionisation_energy_hse06_eV": 6.09, "electron_affinity_hse06_eV": 3.43, "gap_at_face_eV": 1.13, "tensile_surface_stress_averaged_over_directions_N_per_m": 0.0, "outer_atoms_move_out_from_slab_middle_A": {"H": 0.05}, "moment_within_spheres_of_topmost_atoms_μB": {"Cu": 0.56}, "their_moment_within_spheres_in_the_crystal_μB": {"Cu": 0.56}}, "structure": {"cell": {"a": 3.821, "b": 9.99, "c": 15.998, "beta": 97.86}, "sites": [["Cu", "2a", 0, 0, 0], ["C", "4e", 0.0057, 0.1236, 0.8322], ["C", "4e", 0.0133, 0.7279, 0.7257], ["C", "4e", 0.14, 0.7296, 0.0674], ["C", "4e", 0.1698, 0.6294, 0.1285], ["N", "4e", 0.0523, 0.6468, 0.5883], ["N", "4e", 0.1009, 0.6479, 0.206], ["H", "4e", 0.0434, 0.2114, 0.7105], ["H", "4e", 0.0695, 0.0225, 0.8152], ["H", "4e", 0.1867, 0.7117, 0.0032], ["Br", "4e", 0.435, 0.1324, 0.0882], ["Cl", "4e", 0.3026, 0.029, 0.6023]], "relaxed_in": "r²SCAN+rVV10", "starting_structure": "a measured one from the Crystallography Open Database", "slab": {"atoms": 184, "thickness_A": 31.7, "surface_cell": {"a": 7.64, "b": 9.99, "gamma": 90.0}}}, "ground_state": {"method": "r²SCAN+rVV10", "program": "dft", "energy_above_hull_meV_per_atom": 286, "magnetic_order": "antiferromagnetic"}, "run_times": {"this_property": ["The learned potential PET-OMat, first guess at the structure, which DFT may not use (92 atoms): 46 s on 4 vCPUs (AMD EPYC).", "The learned potential PET-OMat, screening and relaxations of candidate slabs, 5 runs: from 10 s (at most 96 atoms) to 20 min (at most 200 atoms, 6 faces) on 16 vCPUs, summing to 37 min.", "r²SCAN+rVV10 relaxation in a fixed cell, 5 runs (spin-polarised, cell with vacuum): from 2.3 min (92 atoms, 6 k-points, 12 steps) to 5.3 min (184 atoms, 6 k-points, 6 steps) on 16 vCPUs (AMD EPYC), summing to 20 min.", "r²SCAN+rVV10 relaxation in a fixed cell (276 atoms, 6 k-points, spin-polarised, cell with vacuum, 5 steps): 5.0 min on 32 vCPUs (AMD EPYC).", "r²SCAN+rVV10 single point, 12 runs (spin-polarised): from 29 s (92 atoms, 18 k-points) to 7.3 min (276 atoms, 6 k-points, cell with vacuum) on 16 vCPUs, summing to 31 min.", "r²SCAN+rVV10 single point with band energies, 4 runs (spin-polarised): from 23 s (92 atoms, 8 k-points, bands at 1 k-point) to 11 min (276 atoms, 6 k-points, bands at 12 k-points, cell with vacuum) on 16 vCPUs (AMD EPYC), summing to 25 min.", "HSE06 single point with band energies (92 atoms, 4 k-points, bands at 2 k-points, spin-polarised): 70 s on 32 vCPUs (AMD EPYC).", "HSE06 single point, 3 runs (spin-polarised, cell with vacuum): from 3.2 min (92 atoms, 4 k-points) to 21 min (184 atoms, 4 k-points) on 16 vCPUs (AMD EPYC), summing to 33 min.", "Together these used 43 vCPU-hours.", "These runs were for 3 cuts of its faces together."]}}